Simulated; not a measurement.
{"subject": "Segregation of Mg in place of Al to the coincidence interface of Al-terminated θ-CuAl2(001) with two sheets of graphene", "series": ["Guests in place of Al at the coincidence interface of Al-terminated θ-CuAl2(001) with two sheets of graphene, in which the guest changes", "Mg in place of Al at the interfaces of CuAl2 (θ phase), in which the other material or the faces that meet changes"], "method": "Plane-wave PAW r²SCAN+rVV10, at a cutoff of 450 eV, with no spin–orbit coupling, zero-point energy or entropy. The periodic cell has 170 sites and one guest for every 1.08 nm² of the interface, 8.5 Å from its images. Its size is fixed, and its second interface, whose atoms are held, is 13.3 Å away across the CuAl2. The learned potential PET-MAD proposed forms at the interface from 92 starts. r²SCAN+rVV10 relaxed 9 of those forms, mostly the likeliest to be lowest. The perfect crystal, in a cell of 96 sites, was searched likewise. Throughout, the perfect crystal included, the guest replaces one Al atom. It may prefer another sort of site, which isn't compared here. A guest beside a vacancy wasn't tried, and a large one may lie lower there. Nor was it tried on the sites of the C or inside that, where it may lie lower. Relaxations ran to 0.015 eV/Å, looser than the program's default, on 5 k-points with a Gaussian smearing of 0.25 eV. Each energy is a single point on 27 k-points, at a smearing of 0.15 eV, with a search for lower electronic states, extrapolated to no smearing. In those the program solves a few k-points and interpolates to the rest, which isn't its default, and the search's trials take a coarser mesh. The other cells' meshes are about as dense. The other methods are such single points on r²SCAN+rVV10's lowest structures, scaled to their own volume of CuAl2: rev-vdW-DF2 (390 eV, lengths × 1.0121) and RPBE+D4 (390 eV, lengths × 0.9952). Neighbours are an element's atoms up to 1.25 times as far as its nearest. A Bader charge is left out where the program warned that the basins are ill-defined. A segregation energy is a form's energy less that of the guest's lowest form in the perfect crystal, so a negative one means that the interface binds it. Whether the guest would dissolve or precipitate isn't tested.", "known_errors": "In our tests on 6 cases at interfaces, twice the area moved the lowest segregation energy by 0.04 eV on average (8% of the mean size, and at most 0.11 eV), and the change in the work of separation by 0.07 eV on average (8% of the mean size, and at most 0.18 eV). Harder searches on other potentials found a form over 0.05 eV lower, in the bulk or at the interface, in none of 20 random cases, and on the faces in 4 of 20. None of those tests had a compound wire or SiO2. ", "lab_check": "Too few measurements could be compared to pass or fail our segregation energies at interfaces. Against the only one, a loosely measured enthalpy at Al's interface with Al₂O₃, r²SCAN bound the guest too weakly, by 57% of the measured size.", "clean_interface": {"method": "r²SCAN+rVV10", "surface_cells_of_wire_and_partner": [3, 20], "angle_between_their_shortest_lattice_vectors_deg": 15.0, "wire_strain_percent": 0, "partner_principal_strains_percent": [3.5, -0.4], "wire_thickness_A": 13.3, "partner_thickness_A": 6.5, "wire_atoms_in_a_full_layer": 18, "wire_atoms_added_at_the_interface": 0, "wires_outer_layers": [{"atoms": 12, "spacing_from_the_partners_first_layer_A": 3.49}, {"atoms": 6, "spacing_from_the_partners_first_layer_A": 4.45}], "pairs_across_the_interface": {"Al-C": {"shortest_A": 3.5}, "Cu-C": {"shortest_A": 4.48}}, "work_of_separation_J_m2": 0.35, "work_of_parting_one_layer_within_the_wire_J_m2": 2.4, "found_by": "learned potentials' searches over translations and the number of the wire's formula units, with the lowest forms relaxed in r²SCAN+rVV10. The orientation and termination were chosen, and the interface was kept sharp."}, "doubts": ["Some of these results are doubtful; see the notes after them."], "in_the_perfect_crystal": [{"form": "in place of Al", "r²SCAN+rVV10": {"site_without_the_guest": {"neighbours": "4 Cu at a mean 2.55 Å and 11 Al at a mean 3.04 Å", "Voronoi_volume_A3": 15.5}, "guest_to_neighbours_A": {"Cu": [2.62, 2.62, 2.62, 2.62], "Al": [2.84, 2.91, 2.91, 3.04, 3.04, 3.04, 3.04, 3.16, 3.16, 3.24, 3.24]}, "guest_Voronoi_volume_A3": 16.3, "largest_move_of_the_host_A": 0.21, "guest_Bader_charge_e": 1.58}}], "at_the_interface": [{"form": "in place of Al, 1.8 Å from the plane", "such_places_per_nm2": 0.93, "r²SCAN+rVV10": {"site_without_the_guest": {"neighbours": "2 Cu at a mean 2.46 Å and 8 Al at a mean 3.00 Å", "Voronoi_volume_A3": 20.3}, "guest_off_that_site_A": 0.51, "guest_to_neighbours_A": {"Cu": [2.65, 2.65], "Al": [2.82, 2.99, 3.06, 3.06, 3.26, 3.26, 3.39, 3.4], "C": [3.1, 3.27, 3.33, 3.61, 3.66, 3.67, 3.79]}, "guest_Voronoi_volume_A3": 21.6, "largest_move_of_the_host_A": 0.14, "guest_Bader_charge_e": 1.51, "segregation_energy_eV": -0.4}}, {"form": "in place of Al, 1.7 Å from the plane", "such_places_per_nm2": 1.86, "r²SCAN+rVV10": {"site_without_the_guest": {"neighbours": "2 Cu at a mean 2.46 Å and 8 Al at a mean 3.01 Å", "Voronoi_volume_A3": 20.4}, "guest_off_that_site_A": 0.52, "guest_to_neighbours_A": {"Cu": [2.65, 2.67], "Al": [2.82, 3.0, 3.06, 3.08, 3.25, 3.36, 3.39, 3.41], "C": [3.03, 3.19, 3.39, 3.52, 3.69, 3.75]}, "guest_Voronoi_volume_A3": 21.7, "largest_move_of_the_host_A": 0.1, "guest_Bader_charge_e": 1.51, "segregation_energy_eV": -0.4}}, {"form": "in place of Al, 1.7 Å from the plane", "such_places_per_nm2": 1.86, "r²SCAN+rVV10": {"site_without_the_guest": {"neighbours": "2 Cu at a mean 2.46 Å and 8 Al at a mean 3.00 Å", "Voronoi_volume_A3": 20.3}, "guest_off_that_site_A": 0.56, "guest_to_neighbours_A": {"Cu": [2.66, 2.67], "Al": [2.81, 3.0, 3.04, 3.05, 3.33, 3.39, 3.43, 3.45], "C": [3.02, 3.1, 3.42, 3.55, 3.56, 3.68]}, "guest_Voronoi_volume_A3": 21.7, "largest_move_of_the_host_A": 0.08, "guest_Bader_charge_e": 1.5, "segregation_energy_eV": -0.4}}, {"form": "in place of Al, 1.7 Å from the plane (the roomiest site)", "such_places_per_nm2": 1.86, "r²SCAN+rVV10": {"site_without_the_guest": {"neighbours": "2 Cu at a mean 2.46 Å and 8 Al at a mean 3.01 Å", "Voronoi_volume_A3": 20.4}, "guest_off_that_site_A": 0.53, "guest_to_neighbours_A": {"Cu": [2.65, 2.66], "Al": [2.82, 3.0, 3.06, 3.07, 3.25, 3.36, 3.39, 3.41], "C": [3.05, 3.26, 3.29, 3.59, 3.66, 3.72]}, "guest_Voronoi_volume_A3": 21.6, "largest_move_of_the_host_A": 0.1, "guest_Bader_charge_e": 1.51, "segregation_energy_eV": -0.4}}, {"form": "in place of Al, 1.8 Å from the plane", "such_places_per_nm2": 0.93, "r²SCAN+rVV10": {"site_without_the_guest": {"neighbours": "2 Cu at a mean 2.46 Å and 8 Al at a mean 3.00 Å", "Voronoi_volume_A3": 20.2}, "guest_off_that_site_A": 0.52, "guest_to_neighbours_A": {"Cu": [2.64, 2.65], "Al": [2.82, 2.98, 3.07, 3.07, 3.24, 3.26, 3.38, 3.39], "C": [3.21, 3.33, 3.33, 3.52, 3.53, 3.61, 3.87]}, "guest_Voronoi_volume_A3": 21.5, "largest_move_of_the_host_A": 0.09, "guest_Bader_charge_e": 1.51, "segregation_energy_eV": -0.4}}, {"form": "in place of Al, 1.8 Å from the plane", "such_places_per_nm2": 1.86, "r²SCAN+rVV10": {"site_without_the_guest": {"neighbours": "2 Cu at a mean 2.47 Å and 7 Al at a mean 2.97 Å", "Voronoi_volume_A3": 20.3}, "guest_off_that_site_A": 0.52, "guest_to_neighbours_A": {"Cu": [2.65, 2.65], "Al": [2.81, 2.97, 3.1, 3.11, 3.33, 3.33, 3.36, 3.36], "C": [3.16, 3.27, 3.31, 3.51, 3.59, 3.68, 3.81]}, "guest_Voronoi_volume_A3": 21.6, "largest_move_of_the_host_A": 0.15, "guest_Bader_charge_e": 1.5, "segregation_energy_eV": -0.38}}, {"form": "in place of Al, 4.0 Å from the plane (the tightest site)", "such_places_per_nm2": 1.86, "r²SCAN+rVV10": {"site_without_the_guest": {"neighbours": "4 Cu at a mean 2.57 Å and 11 Al at a mean 3.00 Å", "Voronoi_volume_A3": 15.1}, "guest_to_neighbours_A": {"Cu": [2.59, 2.59, 2.64, 2.65], "Al": [2.77, 2.83, 2.87, 2.95, 2.95, 3.05, 3.05, 3.17, 3.17, 3.19, 3.19]}, "guest_Voronoi_volume_A3": 15.7, "largest_move_of_the_host_A": 0.12, "guest_Bader_charge_e": 1.57, "segregation_energy_eV": 0.12}}], "lowest_form": {"segregation_energy_eV": {"r²SCAN+rVV10": -0.4, "rev-vdW-DF2": -0.35, "RPBE+D4": -0.99}, "agreement": "The methods agree on the sign. In r²SCAN+rVV10, rev-vdW-DF2 and RPBE+D4 the interface binds the guest. They span 0.64 eV, or 65% of the largest."}, "cohesion": {"method": "The cell is parted between its two materials by 13 Å of vacuum, with a dipole correction, and relaxed. The change in the work of separation is the guest's energy on the faces less that in its lowest form at the interface (Rice and Wang's measure), so a positive one strengthens it and a negative one embrittles it. This is ideal brittle parting, with no plasticity, and it matters only as far as the guest gathers there. r²SCAN+rVV10 relaxed 3 of the potential's forms on the faces. The two materials stay joined at the cell's second interface.", "lab_check": "This sort missed its lab check, of the sign of a guest's effect on adhesion. With the guest in the lowest form that counted on either face, r²SCAN (in some cases r²SCAN+rVV10) had the right sign in 12 of 13 cases where it lowers a measured adhesion, and in 6 of 11 where it raises one (3 of 11 before we found values on oxides' faces unsound, and stopped counting them). With the guest kept on the wire's face those were 9 of 13 and 9 of 11. Most of the measurements are loose, and a bare face can be far more reactive than a real one.", "doubts": ["Some of these results are doubtful; see the notes after them."], "with_the_guest_on_the_face_of_the_wire": {"form": "in place of Al, 0.4 Å beyond the outermost plane of the face of CuAl2", "r²SCAN+rVV10": {"site_without_the_guest": {"neighbours": "2 Cu at a mean 2.46 Å and 8 Al at a mean 3.00 Å"}, "guest_off_that_site_A": 0.41, "guest_to_neighbours_A": {"Cu": [2.63, 2.63], "Al": [2.8, 2.94, 3.08, 3.08, 3.25, 3.25, 3.29, 3.29]}, "largest_move_of_the_host_A": 0.15, "change_in_work_function_eV": -0.07, "segregation_energy_eV": -0.41}, "change_in_work_of_separation_eV_per_guest": {"r²SCAN+rVV10": 0.0, "rev-vdW-DF2": 0.01, "RPBE+D4": 0.05}, "at_this_coverage": {"r²SCAN+rVV10": {"J_m2": 0.0, "percent_of_the_clean_work": 0.0}}, "agreement": "In r²SCAN+rVV10, rev-vdW-DF2 and RPBE+D4 the value is within 0.05 eV of zero."}, "with_the_guest_on_the_face_of_the_other_material": {"form": "3.6 Å beyond the outermost plane of the face of C, with one Al site left empty on the other face", "r²SCAN+rVV10": {"site_without_the_guest": {"neighbours": "2 Cu at a mean 2.46 Å and 8 Al at a mean 3.00 Å"}, "guest_to_neighbours_A": {"C": [3.89, 3.89, 3.89, 3.9, 3.93, 3.93, 4.59, 4.61, 4.61, 4.62, 4.67, 4.68]}, "largest_move_of_the_host_A": 1.34, "guest_Bader_charge_e": 0.06, "change_in_work_function_eV": 0.11, "segregation_energy_eV": 2.36}, "change_in_work_of_separation_eV_per_guest": {"r²SCAN+rVV10": 2.76, "rev-vdW-DF2": 2.18, "RPBE+D4": 2.34}, "at_this_coverage": {"r²SCAN+rVV10": {"J_m2": 0.41, "percent_of_the_clean_work": 117.4}}, "agreement": "The methods agree on the sign. In r²SCAN+rVV10, rev-vdW-DF2 and RPBE+D4 it raises the work of this parting, which isn't the easiest. They span 0.58 eV, or 21% of the largest."}, "notes_on_the_results": {"doubts": ["In RPBE+D4, on the faces, the program questioned a state or an energy (dispersion_reference_change)."]}}, "structure": {"about": "The lowest form at the interface, relaxed in r²SCAN+rVV10, in Å, from the guest outwards. The interface is normal to z.", "cell": [[5.99, 5.99, 0.0], [-11.981, 5.99, 0.0], [-0.42, -0.42, 19.72]], "atoms": "Mg 0.00 0.00 0.00; Cu 1.10 -1.93 -1.45; Cu -1.93 1.10 -1.44; Al 1.95 1.97 -0.50; Al -0.93 -0.93 -2.69; Al -2.85 -0.99 -0.50; Al -0.99 -2.85 -0.50; C 0.37 0.48 3.04; Al -0.91 3.10 -0.43; Al 3.10 -0.91 -0.43; C 0.77 -0.92 3.04; C -1.03 0.88 3.04; Al 2.01 0.14 -2.73; Al 0.14 2.02 -2.73; C -0.24 -1.92 3.05; C 1.37 1.48 3.06; C -2.03 -0.12 3.05; C -1.63 -1.52 3.06; C 2.16 -1.32 3.04; C -1.43 2.27 3.04; C 2.76 1.08 3.06; C 0.97 2.87 3.06; C 3.17 -0.32 3.04; Cu 1.08 -1.91 -3.88; Cu -1.91 1.09 -3.88; Cu 4.07 1.10 -1.47; C -0.43 3.28 3.04; Al 1.95 -4.02 -0.48; C 0.17 -3.31 3.04; Al -4.03 1.96 -0.48; C -3.43 0.28 3.05; C -2.63 -2.52 3.06; C 2.57 -2.72 3.04; Al 0.15 -3.98 -2.75; Al -3.98 0.15 -2.75; Al -2.85 -2.84 -2.74; C -2.83 2.68 3.04; Al 3.13 -2.86 -2.71; Al -2.86 3.13 -2.71; C 1.56 -3.72 3.04; Al 0.12 0.12 -5.10; C -3.83 1.67 3.04; C 3.76 2.08 3.06; C -4.43 -0.72 3.05; Cu -4.89 -1.91 -1.47; C -4.02 -2.12 3.06; C 4.56 -0.72 3.05; C -0.83 4.67 3.05; Al -2.75 4.94 -0.47; Al 4.95 -2.76 -0.47; Cu 4.07 1.09 -3.90; Al 5.02 -0.96 -2.73; Al -0.96 5.02 -2.73; Al 2.04 2.05 -5.10; Al -5.85 0.11 -0.44; C 3.96 -3.12 3.05; Al -2.87 -0.94 -5.10; Al -0.95 -2.87 -5.10; C -3.23 4.07 3.05; Al 3.12 -0.94 -5.09; Al -0.94 3.12 -5.09; Al 6.09 0.14 -0.44; C 4.96 -2.12 3.05; C 5.16 1.67 3.05; C 1.97 -5.11 3.05; C -2.23 5.07 3.05; C 5.56 0.28 3.05; C 0.42 0.42 6.35; C -5.22 2.08 3.05; C -0.58 -0.58 6.36; Cu 4.07 -4.90 -1.39; Cu -4.90 4.08 -1.40; Cu -4.91 -1.91 -3.90; C -5.82 -0.32 3.04; C 1.81 0.02 6.36; C 0.01 1.81 6.36; Cu 1.09 -1.91 -6.28; Cu -1.91 1.09 -6.28; C -0.18 -1.97 6.39; C -1.97 -0.18 6.39; Al 2.04 -3.94 -5.08; Al -3.94 2.05 -5.08; Al -5.88 2.04 -2.69; C 2.22 -1.37 6.37; C -1.37 2.23 6.37; C 1.22 -2.37 6.42; C -2.38 1.22 6.42; C 4.36 -4.51 3.05; C -6.23 1.08 3.05; C 2.81 1.03 6.41; C 1.02 2.82 6.41; C -1.19 -2.98 6.36; C -2.98 -1.18 6.36; C 3.36 -5.51 3.05; C 2.42 2.42 6.37; C -2.58 -2.57 6.35; Cu 4.07 -4.91 -3.86; Cu -4.91 4.07 -3.86; C 6.36 -2.52 3.05; C 3.61 -1.78 6.35; C -1.78 3.62 6.35; C 1.62 -3.77 6.37; Cu 4.09 1.09 -6.29; C -3.78 1.62 6.37; Cu 1.09 4.09 -6.29; C 6.96 -0.12 3.05; Al -0.96 -0.95 -7.48; Al 5.03 -2.88 -5.07; Al -2.89 5.04 -5.07; C 4.21 0.62 6.43; Al 2.04 0.15 -7.47; Al 0.14 2.04 -7.47; C -4.37 -0.77 6.37; Al -5.88 0.13 -5.09; C 4.61 -0.78 6.37; C -0.79 4.62 6.37; Al 6.11 0.12 -5.09; C 0.62 -4.77 6.35; C -4.78 0.62 6.35; C 7.36 -1.52 3.05; C 4.01 -3.17 6.35; C -3.17 4.02 6.35; C 3.01 -4.16 6.38; C -4.17 3.01 6.38; C 5.22 1.63 6.37; Al 0.14 -3.95 -7.47; Al -3.95 0.15 -7.47; Al 8.03 0.11 -2.69; C -5.38 -1.77 6.43; Al 3.13 -2.87 -7.47; Al -2.87 3.13 -7.47; Al 3.14 3.14 -7.46; C 6.01 -1.17 6.38; C -6.17 1.02 6.36; Cu 4.06 -4.91 -6.27; Cu 1.10 -1.90 -8.68; Cu -1.90 1.10 -8.68; Cu 0.71 -2.29 8.66; Cu -2.30 0.72 8.66; Al 5.02 -0.96 -7.46; Al -0.97 5.02 -7.46; C 5.40 -3.58 6.37; C 3.41 -5.57 6.43; C 6.41 -2.57 6.43; Cu 3.70 0.70 8.66; Cu 0.70 3.71 8.66; C 7.01 -0.17 6.36; C -7.17 0.02 6.38; Cu 7.06 -1.92 -6.27; Cu 4.09 1.10 -8.68; Cu 1.10 4.09 -8.68; Al -5.87 2.02 -7.45; Al 0.16 0.16 -9.80; Al 2.06 2.07 -9.81; Al -0.94 -2.84 -9.80; Al -2.84 -0.94 -9.80; Al 3.15 -0.94 -9.80; Al -0.94 3.16 -9.80; C 8.40 -0.58 6.37; Al 2.01 -3.96 -9.80; Al -3.97 2.01 -9.80; Cu 4.05 -4.93 -8.67; Cu 3.58 -5.41 8.68; Al 8.00 0.12 -7.46; Cu 6.57 -2.41 8.68; Cu 7.04 -1.93 -8.67; Al 4.98 -2.91 -9.79; Al -2.91 4.99 -9.79; Al -5.89 0.13 -9.80; Al 6.12 0.11 -9.80"}, "notes_on_the_results": {"doubts": ["In RPBE+D4, at the interface, the program questioned a state or an energy (dispersion_reference_change)."]}, "run_times": ["r²SCAN+rVV10 stresses of the perfect crystal, for its lattice, in the DFT code (6 atoms): 122 s on 16 vCPUs (AMD EPYC).", "relaxations with the learned potential PET-MAD, which propose the guest's sites, 3 runs (96 to 170 atoms): 27 to 370 s each on 16 vCPUs (AMD EPYC, Intel Xeon).", "r²SCAN+rVV10 relaxation, 19 runs (96 to 170 atoms): 96 to 1,596 s each on 8 vCPUs (AMD EPYC, AMD EPYC 9755, Intel Xeon).", "r²SCAN+rVV10 single point, with a search for lower electronic states, in the DFT code, 2 runs (96 atoms): 404 to 422 s each on 8 vCPUs (Intel Xeon).", "rev-vdW-DF2 stresses of the perfect crystal, for its lattice, in the DFT code (6 atoms): 88 s on 16 vCPUs (AMD EPYC).", "rev-vdW-DF2 single point, with a search for lower electronic states, in the DFT code, 2 runs (96 atoms): 165 to 726 s each on 8 vCPUs (AMD EPYC, Intel Xeon).", "RPBE+D4 stresses of the perfect crystal, for its lattice, in the DFT code (6 atoms): 64 s on 16 vCPUs (AMD EPYC).", "RPBE+D4 single point, with a search for lower electronic states, in the DFT code, 2 runs (96 atoms): 210 to 635 s each on 8 vCPUs (AMD EPYC, Intel Xeon).", "r²SCAN+rVV10 single point, with a search for lower electronic states, in the DFT code, 2 runs (170 atoms): 30 to 40 s each on one H200.", "r²SCAN+rVV10 single point, with a search for lower electronic states, in the DFT code, 9 runs (170 atoms): 33 to 56 s each on one H100.", "rev-vdW-DF2 single point, with a search for lower electronic states, in the DFT code, 3 runs (170 atoms): 26 to 30 s each on one H100.", "rev-vdW-DF2 single point, with a search for lower electronic states, in the DFT code, 2 runs (170 atoms): 19 to 22 s each on one H200.", "RPBE+D4 single point, with a search for lower electronic states, in the DFT code, 3 runs (170 atoms): 21 to 25 s each on one H100.", "RPBE+D4 single point, with a search for lower electronic states, in the DFT code, 2 runs (170 atoms): 18 to 20 s each on one H200."]}